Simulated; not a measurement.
{"formula": "Cu3N", "space_group": "Pm-3m", "property": "infrared spectrum", "method": {"name": "r²SCAN, from the harmonic vibrations at Γ and the Born charges", "program": "dft", "known_error": "In our tests of r²SCAN on 200 measured infrared and Raman lines of 41 crystals, half of the frequencies were within 1.6% and nine in ten within 7%, soft ones worst, but no intensity was compared with a measurement."}, "notes": ["By symmetry, the optical modes are 2T1u, seen in infrared spectra alone; and T2u, seen in neither.", "The lines are at their harmonic, transverse frequencies. Stability away from Γ wasn't calculated. Intensities are areas, averaged over directions and for a mole of the formula as it's written. A relative one has the largest as 100, and is null where symmetry forbids the line. Only the main shares of the kinetic energy are given. A line with no motion named may still stretch bonds."], "caution": "Some of these results are doubtful; see the notes after them.", "values": {"infrared_active_lines": 2, "strongest_line_cm-1": null}, "structure": {"cell": {"a": 3.787}, "sites": [["Cu", "3c", 0, 0.5, 0.5], ["N", "1b", 0.5, 0.5, 0.5]], "relaxed_in": "r²SCAN", "starting_structure": "a measured one from the Crystallography Open Database"}, "ground_state": {"method": "r²SCAN", "program": "dft", "energy_above_hull_meV_per_atom": 242, "magnetic_order": "none"}, "notes_on_the_results": {"notes": ["In r²SCAN the gap is only 0.23 eV, under the 0.3 eV that we ask of an infrared spectrum. So the spectrum's numbers are only as calculated, and none but the number of lines counts as a value.", "The Born charges, as means over directions and each element's atoms, are 0.47 for Cu and −1.40 for N. A flat surface's strongest phonon polariton, at which the permittivity is −1, lies at 677 cm⁻¹.", "The remaining notes are on the crystal's structure and ground state.", "Learned potentials relaxed some other structures of this formula and put them higher, and DFT didn't calculate them, so one may still be lower.", "In r²SCAN, a gap as narrow as this crystal's is often half the real one, or less."]}, "run_times": {"this_property": ["r²SCAN DFPT Γ-point phonons, permittivity and Born charges with their ground state (4 atoms, 500 k-points, 1,152-point k-mesh for the field's response in a reduced basis): 2.2 min on 4 vCPUs (Intel Xeon)."]}}